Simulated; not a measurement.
{"formula": "NaLi3Rh2O6", "space_group": "C2/m", "property": "orbital make-up of the electronic states", "method": {"name": "r²SCAN, with Löwdin's projections of the states", "program": "our DFT code", "known_error": "In our tests on 61 crystals, our DFT code and VASP agreed within 0.05 eV on a centre and 1 point on a share nine times in ten, but another choice of orbitals often changes a share by 10 to 60% of itself, and typically moves a centre by 0.1 eV, or by 0.3 for an early metal's d and 0.7 for a metal's p."}, "notes": ["Our DFT code projects the states on free atoms' orbitals, made orthogonal by Löwdin's method, and our own script averages over energy, so counts and shares are approximate.", "A shell's centre is the mean energy of the middle 80% of its filled states, over all its element's atoms, and its marks are the means around their 10% and 90% points. Its count includes its share of the bonds, so a formally empty shell has one too.", "What a shell has below the lowest energy that is counted, as in the 2s bands of N, O and F, is left out, so its count can be short.", "Energies are from the Fermi level, and states are counted down to −12 eV. A shell may have gaps between its marks, so its centre is a mean and needn't be a level. Weight in a distant band can pull a mark far out, and the centre too.", "Densities of states are of both spins, and are converged to about 5%, except beside narrow peaks and in dips. Those at the Fermi level are averaged over about 0.1 eV, so beside a steep edge they take in its tail.", "The rest of the states lies in shells that aren't named, such as most elements' outer s, or in no orbital, as between the atoms. Most metals' empty p shells aren't projected on, so their neighbours' counts and shares take in part of that weight.", "The remaining notes are on the crystal's structure and ground state.", "Without a U, r²SCAN can turn an insulating oxide or halide with moments into a metal.", "r²SCAN can give a metal moments that are too large, or that the real one lacks, and can choose the wrong order."], "caution": "The crystal's structure or ground state is in some doubt; see the notes after the results.", "structure": {"cell": {"a": 5.209, "b": 8.927, "c": 5.25, "beta": 110.79}, "sites": [["Na", "2a", 0, 0, 0], ["Li", "2d", 0, 0.5, 0.5], ["Li", "4g", 0, 0.3415, 0], ["Rh", "4h", 0, 0.1677, 0.5], ["O", "4i", 0.2468, 0, 0.7198], ["O", "8j", 0.2462, 0.1827, 0.2755]], "relaxed_in": "r²SCAN", "starting_structure": "a calculated one, made by putting other elements into a structure from the Materials Project or the Crystallography Open Database and relaxing it with the learned potential PET-OMat"}, "values": {"filled_shells": {"Rh 4d": {"electrons_per_atom": 7.0, "centre_eV": -3.44, "lower_mark_eV": -6.3, "upper_mark_eV": -0.5}, "O 2p": {"electrons_per_atom": 5.0, "centre_eV": -3.66, "lower_mark_eV": -6.1, "upper_mark_eV": -1.2}}, "states_at_the_fermi_level_per_eV_per_atom": 0.3, "mean_states_per_eV_per_atom_in_ranges_from_the_fermi_level": {"−1.5 to 0 eV": 0.52, "−0.3 to 0 eV": 0.32, "0 to 0.3 eV": 0.36, "0 to 1.5 eV": 0.11}, "shares_at_the_fermi_level_percent": {"Rh 4d": 54, "O 2p": 43, "the rest": 3}, "states_at_the_fermi_level_per_eV_per_atom_of_its_element": {"Rh 4d": 0.96, "O 2p": 0.26}}, "ground_state": {"method": "r²SCAN", "program": "our DFT code", "energy_above_hull_meV_per_atom": 16, "magnetic_order": "ferromagnetic", "kind_of_order_is_decided_in_this_method": false}, "notes_on_the_results": {"notes": ["Within 1.5 eV of the Fermi level the density of states, per eV and atom and averaged over about 0.1 eV, is highest (0.96) at −0.60 eV. It stays above half of that from −0.83 to −0.33 eV. Within 1.5 eV of the Fermi level it is lowest (0.000) at +1.30 eV.", "The remaining notes are on the crystal's structure and ground state.", "The magnetic order is undecided, since the lowest states are too close to rank with confidence.", "The ground state leaves out spin–orbit coupling, which is strong on Rh, and can change or remove the moments, and with them the order and any gap."]}, "run_times": {"this_property": ["Our DFT code, r²SCAN single point with density of states (12 atoms, 448 k-points, 3,150-point k-mesh for the density of states, spin-polarised): 2.1 min on 16 vCPUs (Intel Xeon)."]}}